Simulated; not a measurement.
{"series": "Ions by the loss of Cp from MCp(C2Me2)(CO), in the gas", "what_changes": "the central atom, M", "about": "These values are gathered from the members' own records, and the series may have further members that aren't given here. A pair of members is compared in the methods that have both. The methods disagree on it if two put it in opposite orders, each by more than any stated margin, and it's otherwise too close to tell if one is within that margin. Signs are counted likewise. A percentage is null where the mean size is within the margin. Agreement between methods doesn't show that they're right.", "quantities": [{"quantity": "the threshold at 0 K of dissociative attachment, with the electron on what is lost, in eV", "methods_and_checks": ["A threshold is the least energy that an electron has to bring for the parts at rest, with no barrier or resonance calculated, and a negative one means that the step gives out energy. Single points in PySCF, in a triple-zeta basis with diffuse functions (quadruple zeta for CCSD(T)), on ωB97X-D3(BJ) structures, with a shared spin–orbit shift and, unless the value is vertical, zero-point energy. A member may never have been made. Each ion has the lowest form that any start reached. Other isomers weren't searched for, and may lie lower. Thresholds of attachment aren't checked against measurements."], "members": [{"member": "e⁻ + MnCp(C2Me2)(CO) → Mn(C2Me2)(CO) + Cp⁻", "note": "The methods disagree on the spin of MnCp(C2Me2)(CO): the singlet is lower in r²SCAN-D4 and B2GP-PLYP-D3(BJ), by up to 0.58 eV. The relaxed MnCp(C2Me2)(CO) is taken as the triplet in every method. In the reference determinant of B2GP-PLYP-D3(BJ), MnCp(C2Me2)(CO) is a mixture of spins (⟨S²⟩ is 2.68, against 2.00 for a pure triplet), which makes B2GP-PLYP-D3(BJ) less sure. Its own record has more doubts.", "ωB97M-V": 1.55, "PBE0-D3(BJ)": 1.42, "r²SCAN-D4": 1.76, "B2GP-PLYP-D3(BJ)": 1.98}, {"member": "e⁻ + CoCp(C2Me2)(CO) → Co(C2Me2)(CO) + Cp⁻", "note": "The double hybrid lies 1.52 eV outside the other functionals' range for this value. Either side may be wrong, as where one determinant describes a species badly. In the reference determinant of B2GP-PLYP-D3(BJ), Co(C2Me2)(CO) is a mixture of spins (⟨S²⟩ is 1.71, against 0.75 for a pure doublet), which makes B2GP-PLYP-D3(BJ) less sure. Its own record has more doubts.", "ωB97M-V": 1.18, "PBE0-D3(BJ)": 1.13, "r²SCAN-D4": 1.41, "B2GP-PLYP-D3(BJ)": 2.93}, {"member": "e⁻ + RhCp(C2Me2)(CO) → Rh(C2Me2)(CO) + Cp⁻", "ωB97M-V": 1.58, "PBE0-D3(BJ)": 1.59, "r²SCAN-D4": 1.63, "B2GP-PLYP-D3(BJ)": 1.94}, {"member": "e⁻ + IrCp(C2Me2)(CO) → Ir(C2Me2)(CO) + Cp⁻", "ωB97M-V": 2.02, "PBE0-D3(BJ)": 2.0, "r²SCAN-D4": 1.86, "B2GP-PLYP-D3(BJ)": 2.22}], "agreement": {"margin": 0.05, "all methods": {"on_each_member's_sign": {"agree": 4, "disagree": 0}, "on_each_pair's_order": {"agree": 2, "disagree": 4}}, "PBE0-D3(BJ) against ωB97M-V": {"on_each_member's_sign": {"agree": 4, "disagree": 0}, "on_each_pair's_order": {"agree": 5, "disagree": 0, "too_close_to_tell": 1}, "mean_difference": -0.0475, "mean_absolute_difference_as_percent_of_the_mean_size": 3.3, "mean_absolute_difference_in_changes_between_members_as_percent_of_their_mean_size": 17.6}, "r²SCAN-D4 against ωB97M-V": {"on_each_member's_sign": {"agree": 4, "disagree": 0}, "on_each_pair's_order": {"agree": 5, "disagree": 0, "too_close_to_tell": 1}, "mean_difference": 0.0825, "mean_absolute_difference_as_percent_of_the_mean_size": 10.3, "mean_absolute_difference_in_changes_between_members_as_percent_of_their_mean_size": 52.2}, "B2GP-PLYP-D3(BJ) against ωB97M-V": {"on_each_member's_sign": {"agree": 4, "disagree": 0}, "on_each_pair's_order": {"agree": 2, "disagree": 3, "too_close_to_tell": 1}, "mean_difference": 0.685, "mean_absolute_difference_as_percent_of_the_mean_size": 43.3, "mean_absolute_difference_in_changes_between_members_as_percent_of_their_mean_size": 185.1}}}, {"quantity": "the threshold at 0 K of dissociative ionisation, in eV", "methods_and_checks": ["A threshold is the least energy that an electron has to bring for the parts at rest, with no barrier or resonance calculated, and a negative one means that the step gives out energy. Single points in PySCF, in a triple-zeta basis with diffuse functions (quadruple zeta for CCSD(T)), on ωB97X-D3(BJ) structures, with a shared spin–orbit shift and, unless the value is vertical, zero-point energy. A member may never have been made. Each ion has the lowest form that any start reached. Other isomers weren't searched for, and may lie lower. The check that follows covers only the members that are marked as within it. On 16 measured thresholds of dissociative ionisation (of halomethanes, three hydrides and three carbonyls), ωB97M-V is off by a mean of 0.25 eV (2.1%), which passes the limit of 3% that was set beforehand, as do its trends."], "members": [{"member": "e⁻ + MnCp(C2Me2)(CO) → Mn(C2Me2)(CO)⁺ + Cp + 2 e⁻", "note": "The methods disagree on the spin of MnCp(C2Me2)(CO): the singlet is lower in r²SCAN-D4 and B2GP-PLYP-D3(BJ), by up to 0.58 eV. The relaxed MnCp(C2Me2)(CO) is taken as the triplet in every method. In the reference determinant of B2GP-PLYP-D3(BJ), MnCp(C2Me2)(CO) is a mixture of spins (⟨S²⟩ is 2.68, against 2.00 for a pure triplet), which makes B2GP-PLYP-D3(BJ) less sure.", "ωB97M-V": 8.93, "PBE0-D3(BJ)": 8.91, "r²SCAN-D4": 9.43, "B2GP-PLYP-D3(BJ)": 9.13}, {"member": "e⁻ + CoCp(C2Me2)(CO) → Co(C2Me2)(CO)⁺ + Cp + 2 e⁻", "ωB97M-V": 8.87, "PBE0-D3(BJ)": 8.97, "r²SCAN-D4": 9.72, "B2GP-PLYP-D3(BJ)": 10.17}, {"member": "e⁻ + RhCp(C2Me2)(CO) → Rh(C2Me2)(CO)⁺ + Cp + 2 e⁻", "ωB97M-V": 10.14, "PBE0-D3(BJ)": 10.11, "r²SCAN-D4": 10.11, "B2GP-PLYP-D3(BJ)": 10.57}, {"member": "e⁻ + IrCp(C2Me2)(CO) → Ir(C2Me2)(CO)⁺ + Cp + 2 e⁻", "ωB97M-V": 10.84, "PBE0-D3(BJ)": 10.73, "r²SCAN-D4": 10.57, "B2GP-PLYP-D3(BJ)": 11.01}], "agreement": {"margin": 0.05, "all methods": {"on_each_member's_sign": {"agree": 4, "disagree": 0}, "on_each_pair's_order": {"agree": 5, "disagree": 1}}, "PBE0-D3(BJ) against ωB97M-V": {"on_each_member's_sign": {"agree": 4, "disagree": 0}, "on_each_pair's_order": {"agree": 5, "disagree": 1}, "mean_difference": -0.015, "mean_absolute_difference_as_percent_of_the_mean_size": 0.7, "mean_absolute_difference_in_changes_between_members_as_percent_of_their_mean_size": 9.0}, "r²SCAN-D4 against ωB97M-V": {"on_each_member's_sign": {"agree": 4, "disagree": 0}, "on_each_pair's_order": {"agree": 5, "disagree": 1}, "mean_difference": 0.263, "mean_absolute_difference_as_percent_of_the_mean_size": 4.3, "mean_absolute_difference_in_changes_between_members_as_percent_of_their_mean_size": 54.6}, "B2GP-PLYP-D3(BJ) against ωB97M-V": {"on_each_member's_sign": {"agree": 4, "disagree": 0}, "on_each_pair's_order": {"agree": 5, "disagree": 1}, "mean_difference": 0.525, "mean_absolute_difference_as_percent_of_the_mean_size": 5.4, "mean_absolute_difference_in_changes_between_members_as_percent_of_their_mean_size": 50.8}}}, {"quantity": "the threshold at 0 K of dissociative attachment, with the electron on what remains, in eV", "methods_and_checks": ["A threshold is the least energy that an electron has to bring for the parts at rest, with no barrier or resonance calculated, and a negative one means that the step gives out energy. Single points in PySCF, in a triple-zeta basis with diffuse functions (quadruple zeta for CCSD(T)), on ωB97X-D3(BJ) structures, with a shared spin–orbit shift and, unless the value is vertical, zero-point energy. A member may never have been made. Each ion has the lowest form that any start reached. Other isomers weren't searched for, and may lie lower. Thresholds of attachment aren't checked against measurements."], "members": [{"member": "e⁻ + MnCp(C2Me2)(CO) → Mn(C2Me2)(CO)⁻ + Cp", "note": "The methods disagree on the spin of MnCp(C2Me2)(CO): the singlet is lower in r²SCAN-D4 and B2GP-PLYP-D3(BJ), by up to 0.58 eV. The relaxed MnCp(C2Me2)(CO) is taken as the triplet in every method. In the reference determinant of B2GP-PLYP-D3(BJ), MnCp(C2Me2)(CO) is a mixture of spins (⟨S²⟩ is 2.68, against 2.00 for a pure triplet), which makes B2GP-PLYP-D3(BJ) less sure. Its own record has more doubts.", "ωB97M-V": 2.32, "PBE0-D3(BJ)": 2.12, "r²SCAN-D4": 2.34, "B2GP-PLYP-D3(BJ)": 2.73}, {"member": "e⁻ + CoCp(C2Me2)(CO) → Co(C2Me2)(CO)⁻ + Cp", "note": "The methods disagree on the spin of Co(C2Me2)(CO)⁻: the singlet is lower in B2GP-PLYP-D3(BJ), by up to 0.95 eV. The relaxed Co(C2Me2)(CO)⁻ is taken as the triplet in every method. The double hybrid lies 2.00 eV outside the other functionals' range for this value. Either side may be wrong, as where one determinant describes a species badly. Its own record has more doubts.", "ωB97M-V": 2.32, "PBE0-D3(BJ)": 2.09, "r²SCAN-D4": 2.21, "B2GP-PLYP-D3(BJ)": 4.32}, {"member": "e⁻ + RhCp(C2Me2)(CO) → Rh(C2Me2)(CO)⁻ + Cp", "ωB97M-V": 1.94, "PBE0-D3(BJ)": 1.81, "r²SCAN-D4": 1.68, "B2GP-PLYP-D3(BJ)": 1.82}, {"member": "e⁻ + IrCp(C2Me2)(CO) → Ir(C2Me2)(CO)⁻ + Cp", "ωB97M-V": 2.25, "PBE0-D3(BJ)": 2.12, "r²SCAN-D4": 1.88, "B2GP-PLYP-D3(BJ)": 2.16}], "agreement": {"margin": 0.05, "all methods": {"on_each_member's_sign": {"agree": 4, "disagree": 0}, "on_each_pair's_order": {"agree": 3, "disagree": 1, "too_close_to_tell": 2}}, "PBE0-D3(BJ) against ωB97M-V": {"on_each_member's_sign": {"agree": 4, "disagree": 0}, "on_each_pair's_order": {"agree": 3, "disagree": 0, "too_close_to_tell": 3}, "mean_difference": -0.172, "mean_absolute_difference_as_percent_of_the_mean_size": 7.8, "mean_absolute_difference_in_changes_between_members_as_percent_of_their_mean_size": 30.6}, "r²SCAN-D4 against ωB97M-V": {"on_each_member's_sign": {"agree": 4, "disagree": 0}, "on_each_pair's_order": {"agree": 5, "disagree": 0, "too_close_to_tell": 1}, "mean_difference": -0.18, "mean_absolute_difference_as_percent_of_the_mean_size": 8.6, "mean_absolute_difference_in_changes_between_members_as_percent_of_their_mean_size": 109.1}, "B2GP-PLYP-D3(BJ) against ωB97M-V": {"on_each_member's_sign": {"agree": 4, "disagree": 0}, "on_each_pair's_order": {"agree": 5, "disagree": 0, "too_close_to_tell": 1}, "mean_difference": 0.55, "mean_absolute_difference_as_percent_of_the_mean_size": 29.7, "mean_absolute_difference_in_changes_between_members_as_percent_of_their_mean_size": 566.9}}}]}